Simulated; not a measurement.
{"formula": "C19H18N2O", "space_group": "P-1", "property": "Bader charges", "method": {"name": "r²SCAN+rVV10, with Bader's analysis of the density", "program": "our DFT code", "known_error": "In our tests on over 100 crystals, our DFT code's and VASP's mean charges of an element differed by 0.01 e in the median, and by about 0.3 e at most, in perchlorates, where our DFT code's match a calculation with all the electrons."}, "notes": ["Sites are numbered by element in the order of the structure's list, and are given only where an element's atoms differ by 0.05 e or more.", "A Bader charge is not an oxidation state: in a salt it's usually smaller, and in an alloy it also counts how the atoms share the space.", "Our own script averages the atoms' charges, and gives any maximum of the density on a bond between two like atoms of a non-metal or metalloid to those atoms.", "The remaining notes are on the crystal's structure and ground state.", "In a crystal of molecules, the gap in r²SCAN+rVV10 was typically 35 to 45% narrower than by G₀W₀ in our tests."], "structure": {"cell": {"a": 7.336, "b": 9.917, "c": 10.587, "alpha": 88.03, "beta": 73.78, "gamma": 77.16}, "sites": [["C", "2i", 0.0085, 0.1827, 0.1035], ["C", "2i", 0.0376, 0.4581, 0.3313], ["C", "2i", 0.079, 0.2901, 0.0104], ["C", "2i", 0.1388, 0.33, 0.3699], ["C", "2i", 0.1442, 0.5488, 0.2549], ["C", "2i", 0.1475, 0.7315, 0.521], ["C", "2i", 0.1681, 0.5133, 0.6282], ["C", "2i", 0.1871, 1.001, 0.7402], ["C", "2i", 0.2477, 0.9373, 0.8459], ["C", "2i", 0.246, 0.8311, 0.4402], ["C", "2i", 0.2597, 0.608, 0.5558], ["C", "2i", 0.2956, 0.0851, 0.6595], ["C", "2i", 0.3444, 0.2987, 0.3298], ["C", "2i", 0.3448, 0.5152, 0.214], ["C", "2i", 0.4176, 0.9591, 0.8691], ["C", "2i", 0.4431, 0.3879, 0.2526], ["C", "2i", 0.4608, 0.6101, 0.1329], ["C", "2i", 0.4693, 0.1036, 0.6792], ["C", "2i", 0.4722, 0.9598, 0.2136], ["H", "2i", 0.0386, 0.6191, 0.9856], ["H", "2i", 0.0411, 0.7774, 0.7946], ["H", "2i", 0.065, 0.6466, 0.228], ["H", "2i", 0.056, 0.9864, 0.7202], ["H", "2i", 0.1373, 0.2485, 0.9094], ["H", "2i", 0.1245, 0.0897, 0.0963], ["H", "2i", 0.1521, 0.9247, 0.4154], ["H", "2i", 0.1944, 0.3227, 0.0395], ["H", "2i", 0.2511, 0.4164, 0.654], ["H", "2i", 0.2466, 0.1353, 0.5784], ["H", "2i", 0.3721, 0.6881, 0.0863], ["H", "2i", 0.3411, 0.9427, 0.1944], ["H", "2i", 0.421, 0.203, 0.3612], ["H", "2i", 0.4161, 0.5936, 0.5238], ["H", "2i", 0.3991, 0.6387, 0.7801], ["H", "2i", 0.4632, 0.9084, 0.9511], ["H", "2i", 0.417, 0.4479, 0.9439], ["H", "2i", 0.5222, 0.6637, 0.1939], ["O", "2i", 0.1515, 0.8534, 0.9299], ["N", "2i", 0.0454, 0.2373, 0.4431], ["N", "2i", 0.4319, 0.8085, 0.4046]], "relaxed_in": "r²SCAN+rVV10", "starting_structure": "a measured one from the Crystallography Open Database"}, "values": {"mean_charges_e": {"C": 0.15, "H": 0.05, "O": -1.16, "N": -1.29}, "charges_of_unlike_sites_e": {"C1": 0.47, "C2": -0.02, "C3": -0.01, "C4": 0.51, "C5": -0.04, "C6": 0.6, "C7": -0.04, "C8": -0.04, "C9": 0.52, "C10": 0.71, "C11": -0.03, "C12": -0.04, "C13": -0.03, "C14": -0.01, "C15": -0.02, "C16": -0.04, "C17": -0.02, "C18": 0.42, "C19": -0.04, "H1": 0.02, "H2": 0.03, "H3": 0.05, "H4": 0.05, "H5": 0.03, "H6": 0.02, "H7": 0.06, "H8": 0.03, "H9": 0.08, "H10": 0.11, "H11": 0.03, "H12": 0.04, "H13": 0.08, "H14": 0.09, "H15": 0.05, "H16": 0.06, "H17": 0.02, "H18": 0.04}, "mean_basin_volumes_Å3": {"C": 10.0, "H": 6.7, "O": 14.5, "N": 15.8}}, "ground_state": {"method": "r²SCAN+rVV10", "program": "our DFT code", "energy_above_hull_meV_per_atom": 178, "magnetic_order": "none"}, "notes_on_the_results": {"notes": ["The remaining notes are on the crystal's structure and ground state.", "Its volume ends 8% smaller than in the measured structure from which it began. The calculation leaves out thermal and zero-point expansion."]}, "run_times": {"this_property": ["Our DFT code, r²SCAN+rVV10 single point with Bader charges (80 atoms, 60 k-points): 55 s on 16 vCPUs (Intel Xeon)."]}}